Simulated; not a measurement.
{"material": "amorphous SiO₂/largely crystalline HfO₂ with an oxide layer of V", "family": "dipole layers between amorphous silica and largely crystalline hafnia", "design": {"dopant": "V", "codopant": null, "share": 50}, "added_cations_1e14_per_cm2": {"V": 7.26}, "method": "Learned potentials made this structure. NEP89 quenched the two films, and PET-MAD relaxed them, and then, with every mass set to 25 u, melted the middle of the stack at 5000 K, held it at 3200 K for 4.5 ps, cooled it to 1400 K in 9 ps and then to 100 K, and relaxed it. r²SCAN at 500 eV (PAW, Γ point, dipole correction) then relaxed it for up to 12 steps, towards 0.12 eV/Å. Atoms tagged 0 stayed where the potentials put them, and those tagged 2 moved as one body. The undoped stacks' and crystalline oxides' values were calculated beforehand in the DFT code, with the same PAW files. A threshold shift is the vacuum step of a blank, which is the same stack with a layer of HfO₂, less this stack's.", "check_against_measurements": "This method missed its check: for six elements, differences between mean shifts were 0.32 V off, where 0.25 was allowed and predicting no change gives 0.44. That supports a large change's direction, and not its size. The other quantities are unchecked. No measured shift was compared for V.", "limits": "There is no silicon channel, gate metal or fixed charge, and the layer was put at the interface by hand. The potentials have no explicit long-range electrostatics. PET-MAD's energies favour large dipoles more than r²SCAN's do, so it probably exaggerates differences between layers. The slab's free faces can set its gap. The melt's height is fixed by an assumed volume for each oxide, which the added thickness mostly repeats.", "note": "This is one small glass. Its step scatters from glass to glass by 0.6 to 1.2 V, depending on the layer, so only the mean of many is a prediction. A state's shares are as the DFT code divides it among the atoms, and another division would give other shares.", "zero_of_the_shifts": "The blank only adds HfO₂ to HfO₂, which should shift nothing, yet its vacuum step lies 0.26 ± 0.05 V from that of the stack with no layer, for an unknown cause. So the zero of these shifts is unsure by about that much, and those from the blank were mostly more negative than the measured ones.", "threshold_shift_of_all_cells_V": {"mean": -0.254, "standard_error": 0.067, "cells": 125, "mean_from_the_stack_with_no_layer": 0.003}, "r2SCAN": {"vacuum_step_hafnia_less_silica_eV": -2.1, "slab_gap_eV": 1.97, "highest_filled_state_shares": {"O": 0.93, "Si": 0.0, "Hf": 0.06, "V": 0.01}, "lowest_empty_state_shares": {"O": 0.21, "Si": 0.0, "Hf": 0.01, "V": 0.78}, "threshold_shift_V": 1.124, "largest_force_left_eV_per_angstrom": 0.086, "dopants": {"V": {"effective_coordination_number": 3.76, "oxygen_bond_angstrom": 1.72, "share_of_its_oxygens_on_Si": 0.11, "share_of_its_oxygens_on_Hf": 0.52}}, "Si_O_Si_bridges": 46, "oxygens_on_one_Si": 4, "O_O_bonds": 0}, "structure_from_the_learned_potentials": {"cell_angstrom": [10.5, 10.5, 30.0], "elements": "O O O O O O Si O Si Si Si O O O O O Si Si Si O O O O O O Si Si Si O O O Si O O O O Si O O O O Si O O O O Si Si O O Si Si O O Si O O O O O Si Si Si Si O O O Si O O O Si O O Hf O O Hf O Hf O O O Hf O Hf O O O O Hf O Hf Hf Hf Hf O O O O O O Hf O O O Hf O Hf O O O O Hf O O Hf Hf O O O Hf O O Hf O Hf O O O Hf Hf O O O Hf Hf O O O O Hf O O O O V O O O V O O V O O O O O O V V O V O V O O O O O V", "tags": "1011100110110100010100100110001000010111100100001000111100111110010101012111221222212211122121112112112221111211222212122112211221112212211122211111111111111111111111111111", "positions_angstrom": [[8.041, 2.71, 9.771], [5.072, 6.774, 6.474], [5.409, 6.42, 10.052], [8.39, 4.522, 11.852], [1.651, 8.262, 11.728], [7.881, 7.636, 6.137], [1.552, 8.604, 6.479], [6.56, 8.567, 10.935], [4.082, 5.505, 9.877], [4.148, 9.952, 6.312], [9.239, 0.711, 12.979], [2.872, 6.017, 10.897], [2.979, 3.093, 6.381], [4.0, 2.216, 12.342], [3.766, 5.393, 8.204], [9.77, 1.144, 8.569], [4.413, 2.364, 6.613], [6.878, 10.07, 11.398], [8.202, 1.289, 8.972], [4.509, 4.085, 10.556], [1.189, 4.68, 7.963], [5.832, 3.13, 6.305], [2.621, 0.012, 12.284], [2.469, 7.542, 7.344], [9.342, 5.638, 5.416], [1.438, 6.819, 11.094], [4.009, 0.689, 11.811], [9.357, 4.074, 5.862], [6.7, 7.83, 8.328], [0.802, 9.751, 7.343], [1.01, 6.902, 9.555], [0.252, 5.694, 8.824], [4.373, 0.968, 5.764], [9.897, 6.681, 7.824], [2.63, 5.498, 5.881], [8.138, 6.67, 10.386], [3.447, 0.871, 8.766], [9.076, 2.012, 12.024], [0.817, 10.066, 10.075], [6.478, 2.808, 11.856], [3.503, 3.717, 15.312], [7.42, 2.819, 6.585], [1.883, 1.278, 8.583], [4.973, 4.487, 13.228], [0.444, 3.66, 5.774], [4.423, 2.023, 8.201], [1.805, 4.212, 6.506], [0.62, 0.262, 8.582], [7.969, 10.247, 12.59], [3.784, 10.035, 7.904], [9.432, 7.019, 6.283], [6.34, 7.835, 6.751], [5.477, 0.061, 12.091], [9.879, 4.808, 9.805], [6.727, 7.353, 9.898], [0.064, 6.203, 11.823], [8.34, 2.939, 5.176], [7.462, 1.465, 7.518], [6.171, 10.005, 18.669], [3.907, 0.586, 10.228], [4.993, 3.442, 11.973], [9.218, 5.632, 11.043], [4.912, 4.337, 14.837], [3.541, 6.37, 6.929], [8.438, 3.956, 7.26], [7.486, 0.224, 9.986], [2.795, 9.296, 5.607], [8.006, 3.018, 11.362], [5.598, 9.187, 6.187], [0.066, 10.371, 12.572], [0.24, 7.899, 5.74], [1.269, 9.835, 11.64], [7.735, 3.023, 22.805], [3.206, 2.564, 18.893], [2.362, 6.635, 20.759], [5.818, 9.526, 15.769], [7.735, 10.024, 22.806], [3.897, 1.269, 23.303], [8.757, 2.991, 19.188], [1.231, 6.518, 24.398], [7.779, 1.271, 24.763], [10.263, 6.52, 23.004], [10.262, 3.02, 23.006], [7.368, 2.97, 20.676], [2.526, 4.769, 24.774], [1.232, 3.018, 24.398], [2.361, 1.272, 16.689], [1.08, 8.403, 20.871], [6.339, 8.32, 20.622], [7.778, 4.771, 24.761], [6.486, 3.018, 24.392], [3.684, 8.236, 21.082], [9.149, 4.769, 23.29], [2.373, 2.929, 20.694], [2.44, 3.258, 16.871], [7.51, 10.006, 20.711], [0.085, 1.269, 24.818], [0.659, 6.179, 19.869], [8.658, 6.539, 19.15], [5.339, 1.268, 24.824], [1.134, 1.142, 20.875], [0.781, 3.112, 15.614], [1.232, 10.018, 24.398], [0.085, 4.77, 24.82], [2.485, 6.522, 22.817], [6.411, 4.646, 20.984], [9.804, 4.754, 19.271], [1.059, 4.797, 17.721], [4.8, 1.269, 19.266], [10.261, 10.018, 23.007], [8.984, 10.029, 19.348], [0.955, 10.003, 18.874], [5.01, 10.019, 23.011], [6.486, 6.518, 24.392], [2.526, 1.272, 24.775], [5.338, 8.268, 24.823], [4.873, 8.3, 19.183], [9.149, 1.269, 23.291], [8.819, 1.303, 21.182], [2.484, 3.023, 22.815], [7.736, 6.522, 22.805], [7.303, 6.392, 20.692], [2.936, 7.125, 18.807], [2.526, 8.271, 24.772], [3.898, 8.268, 23.301], [8.836, 8.228, 21.179], [10.059, 8.225, 19.526], [5.339, 4.768, 24.823], [7.778, 8.27, 24.76], [8.945, 4.798, 21.112], [2.292, 10.015, 20.644], [10.106, 1.371, 19.54], [0.084, 8.267, 24.82], [5.01, 3.018, 23.011], [5.569, 6.332, 19.317], [6.486, 10.017, 24.393], [9.149, 8.268, 23.29], [2.3, 6.459, 16.084], [6.271, 1.141, 20.778], [3.675, 1.284, 21.114], [5.01, 6.518, 23.009], [3.897, 4.768, 23.302], [2.484, 10.025, 22.816], [3.168, 4.793, 21.074], [5.146, 5.788, 15.598], [5.304, 7.554, 17.238], [9.849, 2.272, 15.945], [6.762, 7.488, 14.367], [6.254, 2.668, 18.862], [3.866, 4.792, 17.711], [6.406, 2.599, 17.0], [5.016, 1.676, 17.09], [4.064, 7.982, 14.313], [1.667, 6.44, 17.686], [7.535, 1.222, 16.783], [0.632, 3.33, 19.878], [6.564, 4.618, 17.479], [2.614, 9.152, 16.553], [1.281, 8.298, 14.333], [3.682, 10.014, 19.152], [5.517, 7.74, 15.283], [2.528, 8.037, 15.239], [6.079, 3.311, 15.396], [6.928, 10.036, 16.974], [8.109, 8.992, 16.961], [1.37, 10.424, 17.092], [10.41, 1.58, 17.551], [0.25, 10.092, 16.038], [8.803, 3.43, 16.366], [9.292, 1.292, 14.499], [0.393, 7.51, 17.664], [5.29, 5.658, 17.642]]}, "structure_after_r2SCAN": {"cell_angstrom": [10.5, 10.5, 30.0], "elements": "O O O O O O Si O Si Si Si O O O O O Si Si Si O O O O O O Si Si Si O O O Si O O O O Si O O O O Si O O O O Si Si O O Si Si O O Si O O O O O Si Si Si Si O O O Si O O O Si O O Hf O O Hf O Hf O O O Hf O Hf O O O O Hf O Hf Hf Hf Hf O O O O O O Hf O O O Hf O Hf O O O O Hf O O Hf Hf O O O Hf O O Hf O Hf O O O Hf Hf O O O Hf Hf O O O O Hf O O O O V O O O V O O V O O O O O O V V O V O V O O O O O V", "tags": "1011100110110100010100100110001000010111100100001000111100111110010101012111221222212211122121112112112221111211222212122112211221112212211122211111111111111111111111111111", "positions_angstrom": [[8.102, 2.696, 9.788], [5.072, 6.774, 6.474], [5.392, 6.382, 10.047], [8.402, 4.466, 11.86], [1.63, 8.236, 11.711], [7.881, 7.636, 6.137], [1.552, 8.604, 6.479], [6.518, 8.527, 10.891], [4.062, 5.482, 9.862], [4.148, 9.952, 6.312], [9.173, 0.584, 12.974], [2.856, 5.971, 10.901], [2.979, 3.093, 6.381], [3.96, 2.134, 12.23], [3.766, 5.393, 8.204], [9.77, 1.144, 8.569], [4.413, 2.364, 6.613], [6.843, 10.019, 11.349], [8.202, 1.289, 8.972], [4.486, 4.036, 10.482], [1.189, 4.68, 7.963], [5.832, 3.13, 6.305], [2.599, -0.047, 12.286], [2.469, 7.542, 7.344], [9.342, 5.638, 5.416], [1.424, 6.784, 11.096], [3.987, 0.592, 11.783], [9.357, 4.074, 5.862], [6.7, 7.83, 8.328], [0.802, 9.751, 7.343], [1.014, 6.892, 9.556], [0.252, 5.694, 8.824], [4.373, 0.968, 5.764], [9.897, 6.681, 7.824], [2.63, 5.498, 5.881], [8.104, 6.616, 10.384], [3.447, 0.871, 8.766], [9.021, 1.95, 12.115], [0.789, 10.072, 10.083], [6.46, 2.728, 11.766], [3.363, 3.06, 15.061], [7.42, 2.819, 6.585], [1.883, 1.278, 8.583], [4.926, 4.272, 13.181], [0.444, 3.66, 5.774], [4.423, 2.023, 8.201], [1.805, 4.212, 6.506], [0.62, 0.262, 8.582], [7.954, 10.11, 12.526], [3.784, 10.035, 7.904], [9.432, 7.019, 6.283], [6.34, 7.835, 6.751], [5.463, 0.002, 12.086], [9.872, 4.795, 9.788], [6.706, 7.306, 9.876], [0.042, 6.168, 11.802], [8.34, 2.939, 5.176], [7.462, 1.465, 7.518], [5.815, 9.268, 18.504], [3.902, 0.479, 10.204], [4.967, 3.334, 11.855], [9.198, 5.59, 11.033], [4.759, 3.766, 14.705], [3.541, 6.37, 6.929], [8.438, 3.956, 7.26], [7.465, 0.221, 9.973], [2.795, 9.296, 5.607], [8.01, 2.967, 11.376], [5.598, 9.187, 6.187], [0.054, 10.324, 12.608], [0.24, 7.899, 5.74], [1.243, 9.803, 11.636], [7.263, 2.109, 22.606], [2.841, 1.725, 18.764], [1.901, 5.713, 20.54], [5.423, 8.898, 15.69], [7.262, 9.11, 22.607], [3.424, 0.355, 23.104], [8.313, 2.015, 19.014], [0.759, 5.604, 24.199], [7.306, 0.357, 24.564], [9.791, 5.606, 22.805], [9.79, 2.106, 22.807], [6.947, 2.149, 20.512], [2.054, 3.855, 24.575], [0.759, 2.104, 24.199], [2.066, 0.366, 16.502], [0.649, 7.485, 20.617], [5.926, 7.493, 20.458], [7.306, 3.857, 24.562], [6.013, 2.104, 24.193], [3.227, 7.343, 20.896], [8.676, 3.855, 23.091], [1.893, 2.045, 20.499], [2.517, 2.339, 16.696], [7.115, 9.151, 20.51], [-0.387, 0.355, 24.619], [0.196, 5.214, 19.69], [8.237, 5.656, 18.925], [4.867, 0.354, 24.624], [0.694, 0.234, 20.678], [0.765, 2.364, 15.55], [0.759, 9.104, 24.199], [-0.388, 3.856, 24.621], [2.013, 5.608, 22.617], [5.937, 3.787, 20.851], [9.368, 3.806, 18.869], [1.15, 3.883, 17.624], [4.393, 0.415, 19.165], [9.789, 9.104, 22.808], [8.598, 9.108, 19.149], [0.577, 9.135, 18.624], [4.537, 9.105, 22.812], [6.013, 5.604, 24.192], [2.054, 0.358, 24.576], [4.866, 7.354, 24.624], [4.498, 7.466, 19.042], [8.676, 0.355, 23.092], [8.405, 0.377, 20.996], [2.011, 2.109, 22.616], [7.264, 5.608, 22.606], [6.916, 5.487, 20.512], [2.619, 6.205, 18.619], [2.054, 7.357, 24.573], [3.426, 7.354, 23.102], [8.413, 7.304, 20.972], [9.621, 7.246, 19.294], [4.866, 3.854, 24.624], [7.305, 7.356, 24.561], [8.447, 3.869, 20.833], [1.854, 9.102, 20.43], [9.682, 0.462, 19.35], [-0.388, 7.353, 24.621], [4.537, 2.104, 22.812], [5.222, 5.5, 19.188], [6.013, 9.103, 24.194], [8.677, 7.354, 23.091], [2.074, 5.568, 15.833], [5.85, 0.286, 20.634], [3.223, 0.392, 20.93], [4.538, 5.604, 22.81], [3.424, 3.854, 23.103], [2.011, 9.111, 22.617], [2.706, 3.882, 20.897], [5.002, 5.142, 15.576], [5.139, 6.84, 17.17], [9.759, 1.841, 15.998], [6.575, 6.9, 14.353], [5.758, 1.901, 18.742], [3.86, 3.871, 17.521], [5.973, 1.958, 16.91], [4.491, 1.133, 16.839], [3.868, 7.223, 14.197], [1.424, 5.55, 17.437], [7.111, 0.653, 16.681], [0.179, 2.422, 19.62], [6.487, 3.852, 17.432], [2.261, 8.217, 16.423], [1.061, 7.435, 14.116], [3.302, 9.153, 18.977], [5.289, 7.077, 15.227], [2.284, 7.17, 15.055], [5.89, 2.704, 15.278], [6.585, 9.401, 16.833], [7.792, 8.4, 16.713], [1.042, 9.547, 16.864], [10.09, 0.738, 17.316], [-0.042, 9.254, 15.758], [9.073, 3.166, 16.802], [9.066, 1.045, 14.545], [0.026, 6.48, 17.464], [5.17, 4.884, 17.508]]}, "run_times": ["melt and quench of 2 cells with the learned potential PET-MAD, 64 runs (172 atoms): 2,081 to 5,936 s each on 4 vCPUs (AMD EPYC, Intel Xeon).", "r²SCAN relaxation, 128 runs (172 atoms): 104 to 733 s each on 16 vCPUs (AMD EPYC, Intel Xeon).", "HSE06 single point, 4 runs (172 atoms): 557 to 805 s each on 16 vCPUs (AMD EPYC)."]}